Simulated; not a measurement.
{"formula": "ReGe2", "space_group": "C2/m", "property": "Bader charges", "method": {"name": "r²SCAN, with Bader's analysis of the density", "program": "our DFT code", "known_error": "In our tests on over 100 crystals, our DFT code's and VASP's mean charges of an element differed by 0.01 e in the median, and by about 0.3 e at most, in perchlorates, where our DFT code's match a calculation with all the electrons."}, "notes": ["A Bader charge is not an oxidation state: in a salt it's usually smaller, and in an alloy it also counts how the atoms share the space.", "Our own script averages the atoms' charges, and gives any maximum of the density on a bond between two like atoms of a non-metal or metalloid to those atoms.", "Electrons between the atoms, as in an electride, count as an atom's unless the density has a maximum there.", "The values leave out spin–orbit coupling."], "values": {"mean_charges_e": {"Re": -0.18, "Ge": 0.09}, "mean_basin_volumes_Å3": {"Re": 17.2, "Ge": 15.5}}, "structure": {"cell": {"a": 9.048, "b": 3.209, "c": 7.522, "beta": 117.84}, "sites": [["Re", "4i", 0.1502, 0, 0.1899], ["Ge", "4i", 0.1497, 0, 0.5404], ["Ge", "4i", 0.4001, 0, 0.1118]], "relaxed_in": "r²SCAN", "starting_structure": "a calculated one from the Materials Project"}, "ground_state": {"method": "r²SCAN", "program": "our DFT code", "energy_above_hull_meV_per_atom": 34, "magnetic_order": "none"}, "run_times": {"this_property": ["Our DFT code, r²SCAN single point with Bader charges (6 atoms, 972 k-points): 38 s on 4 vCPUs (AMD EPYC)."]}}